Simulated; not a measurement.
{"formula": "Sc5Ir2Ga5", "space_group": "Immm", "property": "relaxed structure and formation energy", "method": {"name": "r²SCAN", "program": "dft", "known_error": "On alloys and other crystals with few anions or none in our tests, it missed measured formation enthalpies by 0.05 eV per atom and volumes by 1.5% on average. Its competing phases and elements may have used any of our builds. Put on one zero, their energies agreed within 0.13 meV per atom in nine of ten, but about one magnetic run in fifty ended in another state."}, "notes": ["A learned potential took the relaxation's first steps, and DFT finished it. No distortion of lower symmetry was looked for, except any that an order of spins or orbitals brings, so the crystal may be unstable against one.", "The values with spin–orbit coupling rest on a further run, with no atom moved. All the others leave it out.", "The hull is built from a list of measured and predicted phases of these elements, in the same method. Most of those were relaxed by a learned potential and then loosely by DFT, which in a few left the potential's cell as it was.", "In our tests the cohesive energies of 22 transition metals missed by 0.4 eV per atom on average, and a compound carries its elements' errors in proportion.", "The states at the Fermi level are averaged over about 0.1 eV.", "A label such as Sc1 counts that element's sites, in the structure's order.", "The formation energy is relative to hcp Sc (ferromagnetic in r²SCAN, unlike the real metal; the moments lower that metal by about 40 meV per Sc atom), fcc Ir and α-Ga.", "Our list of phases has no other structure of this formula, so none was compared."], "values": {"formation_energy_eV_per_atom": -0.809, "energy_above_hull_meV_per_atom": 36, "cohesive_energy_eV_per_atom": 4.86, "band_gap_eV": 0.0, "states_at_fermi_level_per_eV_per_atom": 0.61, "unenhanced_sommerfeld_coefficient_mJ_per_K2_per_mol_of_atoms": 1.44, "density_g_per_cm3": 7.35, "volume_Å3_per_atom": 18.03, "magnetic_order": "none", "formation_energy_with_spin_orbit_eV_per_atom": -0.806, "band_gap_with_spin_orbit_eV": 0.0, "states_at_fermi_level_with_spin_orbit_per_eV_per_atom": 0.6, "dimensions_of_bonding": 3, "is_polar": false, "nearest_neighbours_Å": {"Ir–Ga": 2.49, "Ga–Ga": 2.53, "Sc–Ir": 2.75}, "neighbours": {"Sc1": "4 Ir at 2.82 Å, 6 Ga (4 at 2.86 and 2 at 2.94 Å) and 4 Sc at 3.19 Å", "Sc2": "1 Ir at 2.75 Å, 7 Ga at 2.90 to 3.21 Å and 5 Sc at 3.19 to 3.37 Å", "Ir": "4 Ga (2 at 2.49 and 2 at 2.54 Å) and 4 Sc (2 at 2.75 and 2 at 2.82 Å)", "Ga1": "4 Ga (2 at 2.53 and 2 at 2.70 Å) and 8 Sc at 3.21 Å [cuboctahedron]", "Ga2": "1 Ga at 2.53 Å, 2 Ir at 2.54 Å and 6 Sc (2 at 2.86 and 4 at 2.90 Å)", "Ga3": "2 Ir at 2.49 Å, 1 Ga at 2.70 Å and 7 Sc (4 at 2.93, 1 at 2.94 and 2 at 3.01 Å)"}, "shortest_distances_of_other_pairs_Å": {"Ir–Ir": 3.54}, "lowest_mixture_of_other_formulas": [{"formula": "Sc3IrGa5", "space_group": "P-62m", "share_of_atoms": 0.5, "formation_energy_eV_per_atom": -0.812, "structure_is_by_analogy": true}, {"formula": "ScGa", "space_group": "Cmcm", "share_of_atoms": 0.278, "formation_energy_eV_per_atom": -0.683, "structure_is_from": "the Materials Project"}, {"formula": "ScIr", "space_group": "Pm-3m", "share_of_atoms": 0.222, "formation_energy_eV_per_atom": -1.122, "structure_is_from": "the Materials Project"}], "energy_above_that_mixture_meV_per_atom": 36}, "structure": {"cell": {"a": 4.406, "b": 8.71, "c": 11.279}, "sites": [["Sc", "2a", 0, 0, 0], ["Sc", "8l", 0, 0.3125, 0.1475], ["Ir", "4j", 0.5, 0, 0.1568], ["Ga", "2c", 0.5, 0.5, 0], ["Ga", "4h", 0, 0.2901, 0.5], ["Ga", "4i", 0, 0, 0.2605]], "relaxed_in": "r²SCAN", "before_relaxation": {"source": "a calculated one from the Alexandria database", "space_group": "Immm", "cell": {"a": 4.429, "b": 8.765, "c": 11.36}, "sites": [["Sc", "2a", 0, 0, 0], ["Sc", "8l", 0, 0.312, 0.1479], ["Ir", "4j", 0.5, 0, 0.1564], ["Ga", "2c", 0.5, 0.5, 0], ["Ga", "4h", 0, 0.2896, 0.5], ["Ga", "4i", 0, 0, 0.2611]]}}, "notes_on_the_results": {"notes": ["The relaxed crystal is itself among the listed phases, one from Alexandria.", "No lower state came from starting with parallel or opposed spins."]}, "run_times": {"relaxation_and_ground_state": ["The learned potential PET-MAD, first guess at the structure, which DFT may not use (12 atoms): 12 s on 4 vCPUs (AMD EPYC).", "r²SCAN single point, 8 runs (12 atoms): from 9 s (144 k-points, light settings) to 30 s (144 k-points, spin-polarised, light settings) on 4 vCPUs (AMD EPYC), summing to 2.6 min.", "r²SCAN single point, 4 runs: from 8 s (12 atoms, 432 k-points) to 23 s (24 atoms, 72 k-points, spin-polarised, light settings) on 16 vCPUs (AMD EPYC), summing to 63 s.", "r²SCAN relaxation (12 atoms, 288 k-points, 5 steps): 8 s on 16 vCPUs (AMD EPYC).", "r²SCAN single point with band energies (12 atoms, 288 k-points, bands at 193 k-points): 18 s on 16 vCPUs (AMD EPYC).", "r²SCAN single point with density of states (12 atoms, 128 k-points, 1,024-point k-mesh for the density of states): 14 s on 16 vCPUs (AMD EPYC).", "r²SCAN+SOC single point with density of states (12 atoms, 128 k-points, 1,024-point k-mesh for the density of states): 39 s on 16 vCPUs (AMD EPYC).", "Together these used 49 vCPU-minutes."]}}